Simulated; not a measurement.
{"formula": "Sr2Sc2O5", "space_group": "C2/m", "property": "vacancy", "of": {"defect": "Sr vacancy", "charge": 0}, "method": {"name": "r²SCAN supercell, relaxed in a fixed cell", "program": "dft", "known_error": "In 25 pure metals the vacancy's energy was 0.3 eV from the measured one on average and up to 1.1 eV off, and five vacancies other than O's in compounds with a gap were 0.2 to 1.1 eV too low; no alloy or metallic compound was checked, and of magnetic compounds only two oxides, whose O vacancies were 0.3 and 0.9 eV too high."}, "notes": ["Only the neutral defect was calculated, though in a crystal with a gap a charged one may cost less.", "The remaining notes are on the crystal's structure and ground state.", "The gap in r²SCAN is typically 20 to 30% too narrow, by our tests."], "caution": "Some of these results are doubtful; see the notes after them.", "values": {"formation_energy_with_its_atom_put_in_its_element_eV": null, "element_as": null, "change_of_net_moment_muB": null}, "structure": {"cell": {"a": 11.486, "b": 4.15, "c": 6.101, "beta": 114.1}, "sites": [["Sr", "4i", 0.3861, 0, 0.6888], ["Sc", "4i", 0.1429, 0, 0.8654], ["O", "2a", 0, 0, 0], ["O", "4i", 0.1483, 0, 0.5502], ["O", "4i", 0.3387, 0, 0.0712]], "relaxed_in": "r²SCAN", "starting_structure": "a calculated one from the Alexandria database"}, "ground_state": {"method": "r²SCAN", "program": "dft", "energy_above_hull_meV_per_atom": 92, "magnetic_order": "none"}, "notes_on_the_results": {"notes": ["Those differ slightly, which adds to the error of any difference between the runs, and can by itself fail a check.", "Its energy isn't settled. Of the 37 atoms over 5.1 Å away, it moves 7 by more than the 0.5 Å that is allowed. The largest such move is O's 1.17 Å, so the supercell may be too small for it, or the crystal unstable. The crystal itself has a lower form, into which the defect lets it relax. With the atom put back, the supercell of 72 atoms relaxes to 4 meV per atom under the crystal, or 0.28 eV in all. There O has moved furthest, by 0.83 Å, and to within 0.1 Å the space group is P2_1/m. In a supercell of 72 atoms that repeats every 10.3 Å, the calculation gave 7.49 eV for the vacancy, against fcc Sr (space group Fm-3m, ferromagnetic in r²SCAN, unlike the real metal; the moments lower that metal by about 8 meV per Sr atom). The vacancy is set against the supercell relaxed without it, which lies 0.28 eV under the undistorted crystal. A lone vacancy's energy in this crystal may be very different, so nothing here counts as a value. A learned potential (PET-OMat) gave DFT its first guess. Four further starting structures for DFT had a new bond between two of the vacancy's anions. One of those gave the lowest form. Its lead over the other forms may include the crystal's own gain."]}, "run_times": {"this_property": ["The learned potential PET-OMat, relaxations of a supercell with a vacancy (71 atoms, 1 defect position): 73 s on 16 vCPUs (AMD EPYC).", "r²SCAN relaxation in a fixed cell, 11 runs (8 k-points): from 39 s (71 atoms, 7 steps) to 7.4 min (71 atoms, spin-polarised, 21 steps) on 16 vCPUs (Intel Xeon), summing to 22 min.", "r²SCAN single point, 19 runs: from 18 s (71 atoms, 16 k-points) to 89 s (71 atoms, 8 k-points, spin-polarised) on 16 vCPUs, summing to 16 min.", "r²SCAN single point, 2 runs (9 atoms): 7 s (64 k-points) and 10 s (128 k-points) on 4 vCPUs (Intel Xeon).", "r²SCAN single point, 3 runs (71 atoms, 8 k-points, spin-polarised): 2.6 to 5.4 min each on 16 vCPUs (Intel Xeon), summing to 12 min.", "Together these used 14 vCPU-hours.", "Its runs, timed or not, include those on the perfect crystal, but not any shared ones behind its element's energy."]}}